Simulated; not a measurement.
{"formula": "Ra2Po3", "space_group": "P-1", "property": "spin–orbit splittings at the band edges", "method": {"name": "r²SCAN with spin–orbit coupling", "program": "dft", "known_error": "In our tests on 11 semiconductors with no atom heavier than tellurium, r²SCAN's split-off energies were typically 5% under the measured ones (in Carrier and Wei, arXiv:cond-mat/0403409), while its gaps are usually too narrow, and its spin splittings have had only one test against measurement (Sakano et al., arXiv:1205.3005)."}, "notes": ["The bands, and so the gap, were made self-consistent with spin–orbit coupling, with no atom moved.", "The crystal has an inversion, which with time reversal keeps every level twofold, so no band's spins are split.", "Coordinates of k are in the reciprocal axes of the conventional cell.", "The remaining notes are on the crystal's structure and ground state.", "Nearly all the compounds of Po and Ra from which the hull is built are copies of like elements' compounds, so a missing competing phase is likelier than usual.", "The ground state's two gaps alone don't show whether spin–orbit coupling has inverted the bands.", "Without spin–orbit coupling, the gap in r²SCAN+rVV10 of a compound of Pb, Bi or Po can be far wider than the real one, as it is in PbTe and Bi₂Te₃.", "With spin–orbit coupling a gap in r²SCAN+rVV10 is usually too narrow, unless the bands are inverted, so it needn't be nearer the real one than the gap without."], "caution": "Some of these results are doubtful; see the notes after them.", "structure": {"cell": {"a": 5.787, "b": 5.893, "c": 7.476, "alpha": 79.66, "beta": 78.68, "gamma": 72.06}, "sites": [["Ra", "2i", 0.3104, 0.3044, 0.226], ["Po", "1a", 0, 0, 0], ["Po", "2i", 0.3157, 0.3139, 0.7111]], "relaxed_in": "r²SCAN+rVV10", "starting_structure": "a guess, made by putting other elements into another crystal's structure, with its cell estimated from like compounds, by learned potentials and a fit to DFT's volumes"}, "values": {"r²SCAN_gap_without_the_coupling_eV": 0.81, "r²SCAN_gap_with_the_coupling_eV": 0.61, "valence_top_at": "near k = (0.47, 0.48, 0.51)", "conduction_bottom_at": "near k = (0.15, 0.16, −0.17)", "valence_spin_splitting_meV": 0, "valence_spin_splitting_coefficient_α_eV_Å": 0, "conduction_spin_splitting_meV": 0, "conduction_spin_splitting_coefficient_α_eV_Å": 0}, "ground_state": {"method": "r²SCAN+rVV10", "program": "dft", "energy_above_hull_meV_per_atom": 68, "magnetic_order": "none"}, "notes_on_the_results": {"notes": ["In so narrow a gap the coupling may have inverted the bands, which this calculation doesn't check.", "Without the coupling, neither edge is a threefold level that lies clear of the other bands, so no split-off energy is given.", "The remaining notes are on the crystal's structure and ground state.", "Another structure of this formula, one built by analogy with a form of Sr₂Bi₃, in space group Pnna, lies 10 meV per atom below the crystal."]}, "run_times": {"this_property": ["r²SCAN single point, 2 runs (5 atoms): 22 s (48 k-points) and 52 s (168 k-points) on 4 vCPUs (Intel Xeon).", "r²SCAN single point with band energies (5 atoms, 108 k-points, bands at 300 k-points): 19 s on 16 vCPUs (Intel Xeon).", "r²SCAN single point with band energies, 2 runs (5 atoms, 108 k-points): 52 s (bands at 60 k-points) and 63 s (bands at 75 k-points) on 4 vCPUs (Intel Xeon).", "r²SCAN+SOC single point with band energies (5 atoms, 75 k-points, with a search for the band edges over many further k-points): 16 min on 16 vCPUs (Intel Xeon).", "Together these used 4.7 vCPU-hours."]}}